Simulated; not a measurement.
{"formula": "LiScPu2S4", "space_group": "P2/m", "property": "Bader charges", "method": {"name": "r²SCAN, with Bader's analysis of the density", "program": "our DFT code", "known_error": "In our tests on over 100 crystals, our DFT code's and VASP's mean charges of an element differed by 0.01 e in the median, and by about 0.3 e at most, in perchlorates, where our DFT code's match a calculation with all the electrons."}, "notes": ["Sites are numbered by element in the order of the structure's list, and are given only where an element's atoms differ by 0.05 e or more.", "A Bader charge is not an oxidation state: in a salt it's usually smaller, and in an alloy it also counts how the atoms share the space.", "Our own script averages the atoms' charges, and gives any maximum of the density on a bond between two like atoms of a non-metal or metalloid to those atoms.", "Electrons between the atoms, as in an electride, count as an atom's unless the density has a maximum there.", "The values leave out spin–orbit coupling.", "The remaining notes are on the crystal's structure and ground state.", "A partly filled 5f shell has several states in r²SCAN, and a calculation can end in one that is up to 0.1 eV per atom above the lowest, with another gap and another ranking of the magnetic orders. In our tests, r²SCAN's volumes for metals with moments on plutonium ran from 6% too small to 10% too large.", "The ground state's moments on plutonium are the spins alone, without the orbital moments that spin–orbit coupling brings. The real moments on plutonium, and their order, may be quite different, and in many such metals they vanish.", "DFT can miss strong correlation in the 5f bands of plutonium, so the real states at the Fermi level may be quite different.", "r²SCAN can give a metal moments that are too large, or that the real one lacks, and can choose the wrong order."], "structure": {"cell": {"a": 6.72, "b": 3.836, "c": 6.649, "beta": 108.99}, "sites": [["Li", "1a", 0, 0, 0], ["Sc", "1f", 0, 0.5, 0.5], ["Pu", "1e", 0.5, 0.5, 0], ["Pu", "1g", 0.5, 0, 0.5], ["S", "2m", 0.2269, 0, 0.7396], ["S", "2n", 0.2289, 0.5, 0.2484]], "relaxed_in": "r²SCAN", "starting_structure": "a calculated one from the Alexandria database"}, "values": {"mean_charges_e": {"Li": 0.91, "Sc": 1.77, "Pu": 1.52, "S": -1.43}, "charges_of_unlike_sites_e": {"Pu1": 1.49, "Pu2": 1.55}, "mean_basin_volumes_Å3": {"Li": 3.7, "Sc": 10.7, "Pu": 20.7, "S": 26.6}}, "ground_state": {"method": "r²SCAN", "program": "our DFT code", "energy_above_hull_meV_per_atom": 45, "magnetic_order": "antiferromagnetic"}, "notes_on_the_results": {"notes": ["The remaining notes are on the crystal's structure and ground state.", "Spin–orbit coupling takes the ground state's density of states at the Fermi level from 0.29 to 0.44 per eV per atom."]}, "run_times": {"this_property": ["Our DFT code, r²SCAN single point with Bader charges (16 atoms, 288 k-points, spin-polarised): 89 s on 16 vCPUs (Intel Xeon)."]}}